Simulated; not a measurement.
{"fragment": "AlCl3", "formula": "AlCl3", "face": "Rh(111)", "about": "Part of a network of reactions for the thermal atomic layer deposition of Rh on itself. The slab was cut from the crystal at rev-vdW-DF2's lattice (a = 3.811 Å), and is 6.6 Å thick, with its lowest 50% of atoms held. In rev-vdW-DF2's tests of this slab with Cl, CO and an adatom, a finer k-mesh than the energies' moved an energy of adsorption by up to 0.01 eV (0.6%), a wider cell (where the site was the same) by 0.04 eV (2.1%), and more held layers by 0.06 eV (3.0%), where the percentages are of those energies' mean size. The clean slab has no moment in rev-vdW-DF2, but r²SCAN+rVV10 has a magnetic state that is 3 meV an atom lower, which isn't used.", "method": "Plane-wave PAW DFT. rev-vdW-DF2 made the structures and vibrations, from starts that learned potentials proposed, and r²SCAN+rVV10, optB88-vdW and RPBE are single points on those structures. optB88-vdW is close kin to rev-vdW-DF2, so their agreement shows little, and RPBE has no dispersion, so it binds large fragments too weakly. A star marks what is adsorbed. Each fragment is alone in its cell on a clean face, where a film that grows is crowded and rough. Energies are electronic, with no zero-point energy unless they say so. The slab is Rh64, with its lowest 32 atoms held, in a cell of 1.01 nm² by 22.5 Å, with a dipole correction. Its k-mesh is 2×2 shifted for structures and 3×3 shifted for energies, which are extrapolated from a Gaussian smearing of 0.2 eV. Each energy had a search for lower electronic states. rev-vdW-DF2's also tested for a magnet, and the other methods have spin only where it found one. Free molecules and solids were relaxed in rev-vdW-DF2 too, in cells and meshes of their own, and each method has one cutoff for them and the slab. Atoms count as bonded within 1.22 times the sum of their covalent radii plus 0.1 Å, and hollows of different stacking aren't told apart. Wavenumbers are with the slab held still, so by the reduced mass the stretch of a bond to one of its atoms is too low, by up to about half where that atom is much the lighter.", "search": "The learned potential PET-MAD relaxed 112 starts, which were made by bringing the free molecule down onto the face, and as that could put its centre on the slab, 48 more that were docked. It then tried 64 changes to the lowest. Another learned potential relaxed 144 more starts. DFT relaxed 5 of the proposed structures.", "known_errors": ["Against 9 binding energies of H, O and small molecules on Ru, Rh and Ir, derived from measurements, the mean absolute error was 0.33 eV (29% of the mean size) in rev-vdW-DF2, 0.49 (43%) in r²SCAN+rVV10, 0.33 (29%) in optB88-vdW and 0.29 (25%) in RPBE. In rev-vdW-DF2, all of them were too strong. RPBE's error is mostly that of NH₃ and two alkanes, which it binds too weakly or not at all. In rev-vdW-DF2, 7 differences between them of over 0.2 eV (0.61 on average) were 25% off, and 100% had the right sign. So rev-vdW-DF2 missed our pass mark (0.2 eV and 25%, with differences under 50% off and 85% right in sign). Trends between faces are barely tested. No measured case had a halogen, a precursor or a large ligand, or was on Mo or a compound.", "In all 26 whole reactions that were checked against tabulated enthalpies (of metal halides, carbonyls and RuO₄), all four methods put the way from the gaseous precursor to the film too far uphill, by a mean 1.6 to 1.9 eV a molecule (47% to 57% of the mean size). Their spread doesn't show this error, and how it's shared among the steps is unknown.", "A random 75 early fragments were searched again, about three times as hard and from another seed. In rev-vdW-DF2 that found a state over 0.1 eV lower (3% of a mean formation energy) in 6 of them, by at most 0.8 eV. The larger ones among them had had about 50 to 65 starts on PET-MAD, where later ones have 112."], "first_starts_that_became_something_else_on_PET-MAD": {"AlCl2* + Cl*": 10}, "adsorption_energy_eV": {"reaction": "AlCl3(g) → AlCl3*", "rev-vdW-DF2": -2.13, "r²SCAN+rVV10": -2.53, "optB88-vdW": -2.13, "RPBE": -0.93, "range": "1.60 eV, 83% of their mean size (0.40 eV without RPBE)", "signs": "agree"}, "formation_energy_eV": {"reaction": "Al(solid) + 3 HCl(g) → AlCl3* + 1.5 H2(g)", "rev-vdW-DF2": -5.13, "r²SCAN+rVV10": -5.65, "optB88-vdW": -5.41, "RPBE": -3.82, "range": "1.83 eV, 37% of their mean size (0.52 eV without RPBE)", "signs": "agree"}, "desorption": {"about": "Whole, by detailed balance with an ideal gas, assuming that every collision sticks with no barrier, on 15 sites a nm². It may react sooner. The adsorbate's atoms vibrate harmonically on a rigid slab, with imaginary modes and those under 50 cm⁻¹ raised to that, which understates the entropy of what is loosely bound.", "°C": [200, 300, 400], "rev-vdW-DF2_zero_point_change_on_adsorbing_eV": 0.01, "free_energy_of_adsorption_at_10_Pa_eV": {"rev-vdW-DF2": [-0.89, -0.64, -0.4], "r²SCAN+rVV10": [-1.29, -1.04, -0.8], "optB88-vdW": [-0.89, -0.64, -0.4], "RPBE": [0.3, 0.55, 0.79]}, "log10_rate_constant_per_s": {"rev-vdW-DF2": [-5.6, -1.8, 0.8], "r²SCAN+rVV10": [-9.9, -5.4, -2.2], "optB88-vdW": [-5.6, -1.9, 0.7], "RPBE": [7.1, 8.6, 9.7], "range": [17.0, 14.0, 11.9], "range_without_RPBE": [4.3, 3.6, 3.0]}}, "in_rev-vdW-DF2": {"bonded": "Al to 3 Rh; Cl to 1 Rh (×2)", "bonds_to_the_slab_Å": {"Al1–Rh(s)": [2.44, 2.86, 2.87], "Cl2–Rh(s)": [2.45], "Cl3–Rh(s)": [2.45]}, "own_bonds_Å": {"Al1–Cl2": 2.26, "Al1–Cl3": 2.26, "Al1–Cl4": 2.12}, "bader_charge_e": 0.18, "bader_charges_e": {"Al1": 2.24, "Cl2": -0.64, "Cl3": -0.64, "Cl4": -0.78}, "work_function_eV": {"clean": 5.43, "with_it": 5.86}, "d_band_centre_of_the_bonded_atoms_when_clean_eV": -1.77, "largest_move_of_a_slab_atom_Å": 0.1, "wavenumbers_cm-1": "24 40 45 57 115 118 177 189 227 338 356 505", "poses_and_their_eV_above_it_on_the_structures_mesh": [["Al to 3 Rh; Cl to 1 Rh (×2)", 0.0], ["Al to 3 Rh; Cl to 1 Rh (×3)", 0.08], ["Al to 3 Rh; Cl to 1 Rh (×3)", 0.11]], "structure_Å": "Al1 0.00 0.00 2.21; Cl2 -2.09 -0.79 2.51; Cl3 -0.38 2.21 2.51; Cl4 1.26 -0.72 3.76; Rh(s) 0.91 -0.54 0.01; Rh(s) -0.46 1.85 0.09; Rh(s) -1.84 -0.54 0.09"}, "doubts": ["Some of these results are doubtful; see the notes after them."], "notes_on_the_results": {"doubts": ["In DFT 1 of its 5 starts didn't stay whole, and the lowest of those became AlCl2* + Cl*, so this minimum may be a high and short-lived one, whose energy is no guide to how strongly the face binds it."]}, "run_times": ["a search for a fragment's poses with the learned potential PET-MAD (68 atoms): 505 s on 16 vCPUs (AMD EPYC).", "relaxations with a learned potential, and not DFT (68 atoms): 33 s on one shared H100.", "rev-vdW-DF2 relaxation of a slab, 6 runs (64 to 68 atoms): 27 to 292 s each on 16 vCPUs (AMD EPYC, Intel Xeon).", "rev-vdW-DF2 single point on a slab, with a search for lower electronic states, 4 runs (64 to 68 atoms): 21 to 462 s each on 16 vCPUs (AMD EPYC, Intel Xeon).", "r²SCAN+rVV10 single point on a slab, with a search for lower electronic states, 2 runs (64 to 68 atoms): 103 to 322 s each on 16 vCPUs (AMD EPYC, Intel Xeon).", "optB88-vdW single point on a slab, with a search for lower electronic states, 2 runs (64 to 68 atoms): 43 to 134 s each on 16 vCPUs (AMD EPYC, Intel Xeon).", "RPBE single point on a slab, with a search for lower electronic states, 2 runs (64 to 68 atoms): 26 to 56 s each on 16 vCPUs (AMD EPYC).", "rev-vdW-DF2 force constants of an adsorbate by finite differences in the DFT code (68 atoms): 273 s on 16 vCPUs (AMD EPYC)."]}